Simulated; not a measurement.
{"formula": "RbNaCoBr4", "space_group": "P2_1/m", "property": "orbital make-up of the electronic states", "method": {"name": "r²SCAN+U+rVV10 (U = 2.3 eV on Co), with Löwdin's projections of the states", "program": "our DFT code", "known_error": "In our tests on eleven compounds of Cr to Ni, VASP's U, which acts on other orbitals than our DFT code's, gave the d states 1 to 9 points more of the valence edge, in one made the lowest empty state another band's, and moved the d states' centre up by up to 0.4 eV and the anion's p down by up to 0.6 in the five where those were compared, while another choice of orbitals often changes a share by 10 to 60% of itself."}, "notes": ["Our DFT code projects the states on free atoms' orbitals, made orthogonal by Löwdin's method, and our own script averages over energy, so counts and shares are approximate.", "A shell's centre is the mean energy of the middle 80% of its filled states, over all its element's atoms, and its marks are the means around their 10% and 90% points. Its count includes its share of the bonds, so a formally empty shell has one too.", "Energies are from the valence-band top, and states are counted down to −12 eV, or −17 for Rb 4p and Br 4p. A shell may have gaps between its marks, so its centre is a mean and needn't be a level. Weight in a distant band can pull a mark far out, and the centre too.", "The U lowers the filled states of the shell that it acts on and raises the empty ones, so these figures depend on its size.", "The shares of the highest filled and the lowest empty state are means over any states that are degenerate with them. Those within 0.3 eV can differ, since a flatter band nearby can outweigh that state.", "The rest of the states lies in shells that aren't named, such as most elements' outer s, or in no orbital, as between the atoms. Most metals' empty p shells aren't projected on, so their neighbours' counts and shares take in part of that weight.", "These states are calculated without spin–orbit coupling, which would split Br 4p and Rb 4p.", "The remaining notes are on the crystal's structure and ground state.", "In our tests on five chlorides and bromides, the gap in r²SCAN with a U was up to 1.5 eV too narrow.", "r²SCAN+U+rVV10 can choose the wrong magnetic order, or give one to a crystal that really has none."], "caution": "The crystal's structure or ground state is in some doubt; see the notes after the results.", "structure": {"cell": {"a": 6.922, "b": 7.305, "c": 9.046, "beta": 107.93}, "sites": [["Rb", "2e", 0.2577, 0.25, 0.4416], ["Na", "2e", 0.2735, 0.25, 0.9437], ["Co", "2e", 0.7201, 0.25, 0.8233], ["Br", "2e", 0.9036, 0.25, 0.6357], ["Br", "2e", 0.9477, 0.25, 0.0825], ["Br", "4f", 0.4866, -0.0046, 0.7784]], "relaxed_in": "r²SCAN+U+rVV10 (U = 2.3 eV on Co)", "starting_structure": "a calculated one from the Alexandria database"}, "values": {"filled_shells": {"Rb 4p": {"electrons_per_atom": 6.0, "centre_eV": -9.35, "lower_mark_eV": -9.4, "upper_mark_eV": -9.3}, "Co 3d": {"electrons_per_atom": 7.3, "centre_eV": -3.0, "lower_mark_eV": -4.5, "upper_mark_eV": -0.4}, "Br 4p": {"electrons_per_atom": 5.6, "centre_eV": -1.34, "lower_mark_eV": -2.9, "upper_mark_eV": -0.3}}, "shares_within_0.3_eV_of_the_valence_band_top_percent": {"Br 4p": 76, "Co 3d": 23, "the rest": 1}, "shares_within_0.3_eV_of_the_conduction_band_bottom_percent": {"Co 3d": 84, "Br 4p": 11, "the rest": 5}, "shares_of_the_highest_filled_state_percent": {"Br 4p": 89, "Co 3d": 10, "the rest": 1}, "shares_of_the_lowest_empty_state_percent": {"Co 3d": 83, "Br 4p": 10, "the rest": 7}}, "ground_state": {"method": "r²SCAN+U+rVV10", "program": "our DFT code", "energy_above_hull_meV_per_atom": 26, "magnetic_order": "antiferromagnetic"}, "notes_on_the_results": {"notes": ["The highest energy at which Rb 4p holds most of the states is −9.29 eV, and the next band begins 4.75 eV above that.", "The remaining notes are on the crystal's structure and ground state.", "The electrons with a U may settle in several states, and this is the lowest that a search found in this cell."]}, "run_times": {"this_property": ["Our DFT code, r²SCAN+U+rVV10 single point with density of states (28 atoms, 3×3×3 k-mesh, 252-point k-mesh for the density of states, spin-polarised): 8.2 min on 16 vCPUs (Intel Xeon)."]}}